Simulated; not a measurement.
{"formula": "Ba4Ga2Te2S5", "space_group": "P4/mbm", "property": "spin–orbit splittings at the band edges", "method": {"name": "r²SCAN with spin–orbit coupling", "program": "dft", "known_error": "In our tests on 11 semiconductors with no atom heavier than tellurium, r²SCAN's split-off energies were typically 5% under the measured ones (in Carrier and Wei, arXiv:cond-mat/0403409), while its gaps are usually too narrow, and its spin splittings have had only one test against measurement (Sakano et al., arXiv:1205.3005)."}, "notes": ["The bands, and so the gap, were made self-consistent with spin–orbit coupling, with no atom moved.", "The crystal has an inversion, which with time reversal keeps every level twofold, so no band's spins are split.", "The remaining notes are on the crystal's structure and ground state.", "The gap in r²SCAN+rVV10 is typically 20 to 30% too narrow, by our tests.", "With spin–orbit coupling a gap in r²SCAN+rVV10 is usually too narrow, so it needn't be nearer the real one than the gap without."], "structure": {"cell": {"a": 8.311, "c": 10.62}, "sites": [["Ba", "4e", 0, 0, 0.2918], ["Ba", "4g", 0.1596, 0.6596, 0], ["Ga", "4f", 0, 0.5, 0.3371], ["Te", "4h", 0.1717, 0.6717, 0.5], ["S", "2a", 0, 0, 0], ["S", "8k", 0.35, 0.85, 0.2037]], "relaxed_in": "r²SCAN+rVV10", "starting_structure": "a guess, made by putting other elements into another crystal's structure, and relaxing or resizing it with learned potentials"}, "values": {"r²SCAN_gap_without_the_coupling_eV": 2.4, "r²SCAN_gap_with_the_coupling_eV": 2.25, "valence_top_at": "Γ", "conduction_bottom_at": "Γ", "valence_spin_splitting_meV": 0, "valence_spin_splitting_coefficient_α_eV_Å": 0, "conduction_spin_splitting_meV": 0, "conduction_spin_splitting_coefficient_α_eV_Å": 0}, "ground_state": {"method": "r²SCAN+rVV10", "program": "dft", "energy_above_hull_meV_per_atom": 0, "magnetic_order": "none"}, "notes_on_the_results": {"notes": ["Without the coupling, neither edge is a threefold level that lies clear of the other bands, so no split-off energy is given."]}, "run_times": {"this_property": ["r²SCAN single point, 2 runs (26 atoms): 18 s (3×3×3 k-mesh) and 38 s (64 k-points) on 4 vCPUs (AMD EPYC).", "r²SCAN single point with band energies, 2 runs (26 atoms, 3×3×3 k-mesh): 11 s (bands at 11 k-points) and 14 s (bands at 26 k-points) on 16 vCPUs (AMD EPYC).", "r²SCAN+SOC single point with band energies (26 atoms, 3×3×3 k-mesh, with a search for the band edges over many further k-points): 42 s on 16 vCPUs (AMD EPYC).", "Together these used 22 vCPU-minutes."]}}